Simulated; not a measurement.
{"material": "amorphous Si₉₀Ge₁₀ oxide", "family": "silicate glasses and oxynitrides", "design": {"base": "Si", "second": "Ge", "second_percent": 10, "third": null, "third_percent": 0, "fourth": null, "fourth_percent": 0, "nitrogen": 0}, "nominal_atomic_percent": {"Ge": 3.33, "O": 66.67, "Si": 30.0}, "method": "The learned potential PET-MAD-S 1.6 cooled 6 melts of about 100 atoms (starting temperature 4200 to 4500 K) at 93 to 99 K/ps, with its pressure corrected to DFT's, to 45% of their starting temperature, and then to 300 K in a few ps. r²SCAN+rVV10 then relaxed each glass's atoms and volume at 0 K. Springs kept the hot anions from pairing. So fast a quench leaves more disorder than a real glass has, and the composition may really crystallise or unmix. VASP then calculated the cells in r²SCAN+rVV10 at one k-point, without spin. A cell counts as relaxed if no force is over 0.15 eV/Å. A learned potential proposes how the ions follow a strain or a field, and directions in which it slides are pinned. That can leave one cell's modulus a fifth too high. The moduli are Voigt's averages, an upper bound. Neighbours are counted within 1.32 times the cation's usual distance to its three nearest anions, and their means are over the cations. The mean bond length averages each kind of bond's median. The formation energy is from the elements' crystals and molecules, whose runs had their own cutoff and k-meshes, with no correction. The electrons' responses are plain r²SCAN's. The spectrum is of independent electrons on a finer mesh, with the empty bands raised by HSE06's shift. Tauc's line is fitted where α is 30,000 to 100,000 per cm, and no gap is given where it ends well below the cells' lowest transitions. The index is at 633 nm, from ε∞ in a finite field, with that spectrum's dispersion.", "check_against_measurements": {"summary": "Against measurements on dense films and bulk glasses of oxides and oxynitrides, this method's mean error, and its root-mean-square error in a change, were: density 1% low and 5% (45 cases); Young's modulus 18% low and 21% (29 cases); index 1% high and 3% (34 cases); dielectric constant κ 3% low and 37% (76 cases); Tauc gap 13% low and 23% (31 cases, and 1 with no value). Over amorphous materials of all sorts, they were 1% high and 2% for 50 bond lengths, and 1% high and 13% for 53 coordination numbers. No formation energy or thermal conductivity was compared.", "properties": {"density": {"bar": "met", "least_change_taken_as_resolved": "12%"}, "Young's modulus": {"bar": "missed, with an error in a change of 21% (23% among films), against a bar of 11% and 64% for predicting no change", "least_change_taken_as_resolved": "26%"}, "refractive index": {"bar": "missed, with an error in a change of 4.1% among films, against a bar of 3.5% and 19% for predicting no change", "least_change_taken_as_resolved": "7%"}, "dielectric constant κ": {"bar": "missed, with an error in a change of 37% (45% among films), against a bar of 15% and 90% for predicting no change", "least_change_taken_as_resolved": "57%"}, "Tauc gap": {"bar": "missed, with an error in a change of 23%, against a bar of 9% and 39% for predicting no change", "least_change_taken_as_resolved": "26%"}, "mean bond length": {"bar": "missed, with an error in a change of 2.7% among films, against a bar of 2% and 22% for predicting no change", "least_change_taken_as_resolved": "4%"}, "mean coordination number": {"bar": "missed, with an error in a change of 13% (15% among films), against a bar of 10% and 69% for predicting no change", "least_change_taken_as_resolved": "17%"}}}, "density_g_per_cm3": {"mean": 2.357, "standard_error": 0.049, "cells": 6}, "youngs_modulus_gpa": {"mean": 67.332, "standard_error": 3.441, "cells": 6}, "refractive_index": {"mean": 1.463, "standard_error": 0.009, "cells": 4}, "static_dielectric_constant": {"mean": 3.757, "standard_error": 0.068, "cells": 4}, "tauc_gap_ev": {"mean": 6.733, "standard_error": 0.286, "cells": 4}, "mean_coordination": {"mean": 4.005, "standard_error": 0.005, "cells": 6}, "mean_bond_length_angstrom": {"mean": 1.634, "standard_error": 0.001, "cells": 6}, "formation_energy_ev_per_atom": {"mean": -2.842, "standard_error": 0.01, "cells": 6}, "reuss_lower_bound_on_youngs_modulus_gpa": 60.104, "neighbours": {"Ge": {"O": {"number": 4.05, "median_distance_angstrom": 1.747}}, "O": {"Ge": {"number": 0.202, "median_distance_angstrom": 1.747}, "Si": {"number": 1.8, "median_distance_angstrom": 1.621}}, "Si": {"O": {"number": 4.0, "median_distance_angstrom": 1.621}}}, "spectrum": {"note": "Near and below the gap it includes the defect states that so fast a quench leaves.", "photon_energy_ev": [5.7, 6.2, 6.7, 7.2, 7.7, 8.2, 8.7, 9.2, 9.7], "epsilon_2": [0.0, 0.0, 0.002, 0.035, 0.108, 0.264, 0.379, 0.431, 0.439]}, "notes_on_the_results": {"remarks": ["HSE06's highest filled and lowest empty levels at Γ, which may be a defect's, lie 6.55, 6.84, 6.84, 6.92 eV apart in the cells. It puts the six levels on each side of the gap 1.26 eV further apart, on average, than r²SCAN does.", "Tauc's line is fitted to the cells' mean r²SCAN spectrum of independent electrons, raised by that much, where α is 30,000 to 100,000 cm⁻¹. α first reaches 10,000 cm⁻¹ at 7.30 eV and 100,000 cm⁻¹ at 8.70 eV.", "The cells' own indices are 1.451, 1.456, 1.490, 1.456, and those cells' mean density is 2.309 g/cm³."]}, "run_times": ["melt and quench on the learned potential PET-MAD-S 1.6, 6 runs (99 to 102 atoms): 3,213 to 9,575 s each on 4 vCPUs (AMD EPYC, Intel Xeon).", "r²SCAN+rVV10 relaxation in VASP, 6 runs (99 to 102 atoms): 372 to 857 s each on 16 vCPUs (AMD EPYC, Intel Xeon).", "r²SCAN response to a field in VASP, 4 runs (99 to 102 atoms): 857 to 1,928 s each on 16 vCPUs (AMD EPYC, Intel Xeon).", "r²SCAN response to a field in VASP (again, by damped steps, as the Born charges had missed their sum rule), 3 runs (99 to 102 atoms): 2,277 to 3,435 s each on 16 vCPUs (AMD EPYC).", "r²SCAN+rVV10 force constants in VASP, 4 runs (99 to 102 atoms): 1,037 to 1,631 s each on 16 vCPUs (AMD EPYC, Intel Xeon).", "r²SCAN+rVV10 elastic constants in VASP, 6 runs (99 to 102 atoms): 1,456 to 2,350 s each on 16 vCPUs (AMD EPYC, Intel Xeon).", "HSE06 levels in VASP, 4 runs (99 to 102 atoms): 140 to 184 s each on 16 vCPUs (AMD EPYC, Intel Xeon).", "r²SCAN optical spectrum in VASP, 4 runs (99 to 102 atoms): 496 to 664 s each on 16 vCPUs (AMD EPYC, Intel Xeon)."]}